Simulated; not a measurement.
{"material": "amorphous SiO₂/largely crystalline HfO₂ with an oxide layer of 75% Gd and 25% Be", "family": "dipole layers between amorphous silica and largely crystalline hafnia", "design": {"dopant": "Be", "codopant": "Gd", "share": 75}, "added_cations_1e14_per_cm2": {"Be": 1.81, "Gd": 5.44}, "method": "Learned potentials made this structure. NEP89 quenched the two films, and PET-MAD relaxed them, and then, with every mass set to 25 u, melted the middle of the stack at 5000 K, held it at 3200 K for 4.5 ps, cooled it to 1400 K in 9 ps and then to 100 K, and relaxed it. r²SCAN in VASP at 420 eV (PAW, Γ point, dipole correction) then relaxed it for up to 12 steps, towards 0.12 eV/Å. Atoms tagged 0 stayed where the potentials put them, and those tagged 2 moved as one body. A threshold shift is the vacuum step of a blank, which is the same stack with a layer of HfO₂, less this stack's. The learned potential is poor for open 4f shells, so it melted Y in place of Gd, and only the DFT relaxation tells the two apart. There Gd is trivalent, with its 4f electrons held in the core, so their levels are left out of the gap. Our DFT code has no PAW file of Eu, Gd or Yb with 4f in the core, so VASP calculated these cells. The undoped ones are our DFT code's.", "check_against_measurements": "This method missed its check: for six elements, differences between mean shifts were 0.32 V off, where 0.25 was allowed and predicting no change gives 0.44. That supports a large change's direction, and not its size. The other quantities are unchecked. No measured shift was compared for Be. Measured with Gd alone, in other stacks: about −0.35 V from a cap of unknown dose, though +0.11 V without the gate's silicon overlayer (Caraveo-Frescas et al., Applied Physics Letters, 2012).", "limits": "There is no silicon channel, gate metal or fixed charge, and the layer was put at the interface by hand. The potentials have no explicit long-range electrostatics. PET-MAD's energies favour large dipoles more than r²SCAN's do, so it probably exaggerates differences between layers. The slab's free faces can set its gap. The melt's height is fixed by an assumed volume for each oxide, which the added thickness mostly repeats.", "note": "This is one small glass. Its step scatters from glass to glass by 0.6 to 1.2 V, depending on the layer, so only the mean of many is a prediction. A state's shares are of its weight inside VASP's PAW spheres, and another division would give other shares.", "zero_of_the_shifts": "The blank only adds HfO₂ to HfO₂, which should shift nothing, yet its vacuum step lies 0.26 ± 0.05 V from that of the stack with no layer, for an unknown cause. So the zero of these shifts is unsure by about that much, and those from the blank were mostly more negative than the measured ones.", "threshold_shift_of_all_cells_V": {"mean": -0.339, "standard_error": 0.062, "cells": 125, "mean_from_the_stack_with_no_layer": -0.072}, "r2SCAN": {"vacuum_step_hafnia_less_silica_eV": -1.484, "slab_gap_eV": 4.512, "highest_filled_state_shares": {"O": 0.92, "Si": 0.01, "Hf": 0.01, "Gd": 0.06, "Be": 0.0}, "lowest_empty_state_shares": {"O": 0.14, "Si": 0.0, "Hf": 0.85, "Gd": 0.01, "Be": 0.0}, "threshold_shift_V": -0.086, "largest_force_left_eV_per_angstrom": 0.956, "dopants": {"Be": {"effective_coordination_number": 3.47, "oxygen_bond_angstrom": 1.593, "share_of_its_oxygens_on_Si": 0.57, "share_of_its_oxygens_on_Hf": 0.57}, "Gd": {"effective_coordination_number": 5.16, "oxygen_bond_angstrom": 2.28, "share_of_its_oxygens_on_Si": 0.47, "share_of_its_oxygens_on_Hf": 0.7}}, "Si_O_Si_bridges": 39, "oxygens_on_one_Si": 18, "O_O_bonds": 0}, "structure_from_the_learned_potentials": {"cell_angstrom": [10.5, 10.5, 29.0], "elements": "O Si Si O O Si Si O O Si O O O O O O Si Si O O O O O Si O O O O O Si O O Si Si Si O O O O O Si O Si O O Si O Si O O O O O O Si Si Si O Si O Si O O O O O Si Si Si O O O O O O O Hf O O Hf Hf O Hf O Hf O O Hf O O O Hf O O Hf O Hf O O Hf O O O O Hf O O O Hf Hf O O O Hf O Hf O Hf O O O Hf O Hf O Hf O O O Hf O O Hf O O Hf O Hf O O O Hf O O Gd Be O Gd O Gd Be Gd O O O O O O Gd O Gd O O", "tags": "0111011010010010000011001111000001011000110100110100011000110100110110001221211212112121121222211112112222122112222121112112211212111221221121221111111111111111111", "positions_angstrom": [[3.617, 1.126, 7.568], [1.104, 3.186, 13.22], [7.127, 1.947, 11.258], [7.972, 0.956, 10.278], [2.63, 7.328, 5.742], [6.918, 6.208, 12.019], [1.385, 1.467, 11.008], [6.095, 4.151, 5.979], [9.311, 7.152, 14.056], [1.507, 3.139, 6.364], [9.418, 0.23, 6.196], [1.912, 8.116, 10.236], [2.141, 4.634, 6.126], [0.182, 6.115, 6.188], [6.222, 1.025, 12.265], [10.441, 2.784, 6.032], [6.279, 2.517, 6.169], [1.749, 6.162, 6.518], [7.219, 9.412, 7.047], [8.988, 1.961, 8.118], [2.756, 3.012, 13.389], [6.113, 2.854, 10.349], [2.459, 2.173, 5.468], [8.832, 9.543, 7.148], [2.376, 6.138, 15.665], [4.498, 8.808, 11.091], [9.251, 8.049, 11.289], [2.795, 6.414, 12.204], [9.32, 8.074, 6.752], [2.61, 7.685, 8.837], [4.846, 8.746, 6.509], [6.202, 2.205, 7.768], [6.778, 5.261, 6.969], [9.743, 8.249, 12.865], [9.443, 6.507, 7.124], [0.175, 1.045, 10.048], [8.195, 2.655, 12.227], [1.699, 2.822, 7.959], [9.465, 6.393, 8.755], [7.808, 2.2, 5.717], [1.944, 9.447, 16.696], [5.703, 6.396, 10.976], [3.26, 8.761, 6.285], [0.407, 6.133, 10.97], [5.09, 1.649, 5.452], [9.194, 1.832, 6.494], [2.799, 1.654, 10.084], [1.558, 7.174, 11.544], [9.324, 9.931, 8.647], [8.207, 5.777, 11.101], [3.969, 6.852, 9.151], [2.619, 8.9, 7.763], [6.53, 4.688, 8.469], [0.26, 2.224, 14.23], [4.624, 10.379, 15.452], [3.077, 2.262, 8.596], [6.088, 8.315, 7.415], [6.265, 6.781, 6.924], [9.446, 6.601, 10.427], [0.858, 2.876, 11.661], [3.602, 1.123, 5.938], [4.755, 4.118, 15.267], [8.343, 5.433, 6.625], [1.749, 6.509, 8.125], [9.145, 9.607, 13.667], [1.969, 0.481, 12.103], [5.746, 3.326, 8.846], [9.251, 0.889, 9.317], [5.036, 7.617, 10.159], [5.972, 8.356, 9.047], [3.092, 10.142, 5.435], [4.138, 3.494, 8.696], [10.358, 2.272, 17.845], [0.292, 7.848, 21.542], [0.341, 9.599, 23.496], [6.918, 9.528, 19.948], [1.707, 9.598, 22.022], [8.992, 7.341, 18.407], [7.204, 0.702, 17.989], [6.956, 2.591, 22.04], [7.637, 5.986, 17.862], [5.544, 0.846, 21.551], [8.011, 9.324, 18.09], [4.454, 9.808, 19.122], [9.547, 4.342, 23.132], [8.837, 4.465, 18.824], [8.399, 9.595, 23.562], [0.25, 4.242, 19.218], [3.944, 0.622, 14.136], [8.067, 4.341, 21.753], [9.703, 9.995, 18.941], [6.956, 6.092, 22.04], [3.142, 9.596, 23.556], [8.401, 6.095, 23.562], [1.706, 2.597, 22.019], [3.791, 6.969, 18.891], [5.267, 8.052, 19.443], [4.985, 1.083, 16.465], [0.785, 4.958, 17.414], [6.959, 9.593, 22.035], [1.623, 9.652, 19.98], [6.536, 7.896, 17.899], [5.586, 2.591, 23.512], [5.54, 4.341, 21.554], [1.705, 6.098, 22.021], [2.822, 7.848, 21.737], [7.332, 2.7, 15.275], [8.07, 7.843, 21.748], [9.546, 7.844, 23.131], [5.398, 4.136, 19.413], [6.33, 4.132, 17.561], [5.541, 7.837, 21.553], [8.4, 2.591, 23.565], [9.548, 0.844, 23.13], [5.586, 6.09, 23.512], [2.511, 6.073, 17.68], [0.29, 4.346, 21.54], [5.704, 0.792, 19.384], [5.929, 9.534, 14.989], [4.481, 2.311, 18.811], [0.343, 2.597, 23.497], [0.614, 1.463, 16.122], [6.727, 2.674, 19.927], [4.289, 4.345, 23.134], [5.585, 9.594, 23.503], [4.212, 2.904, 16.824], [1.311, 5.976, 19.7], [2.824, 0.845, 21.735], [6.726, 6.512, 15.776], [4.289, 7.844, 23.134], [6.486, 5.932, 19.685], [8.621, 8.895, 16.159], [0.698, 0.774, 19.371], [2.82, 4.35, 21.738], [0.342, 6.095, 23.498], [7.334, 8.083, 14.757], [0.295, 0.851, 21.54], [4.29, 0.844, 23.132], [1.544, 8.07, 17.446], [1.366, 2.634, 19.907], [8.072, 0.844, 21.745], [6.723, 4.572, 15.043], [3.143, 2.596, 23.548], [3.143, 6.098, 23.553], [8.136, 2.64, 17.378], [3.111, 1.901, 14.376], [2.564, 2.275, 15.835], [8.15, 1.312, 13.841], [3.692, 4.488, 18.054], [0.029, 5.79, 15.401], [9.63, 9.818, 15.343], [4.132, 0.197, 11.876], [1.722, 0.33, 17.602], [8.593, 4.909, 16.192], [6.983, 7.59, 12.881], [0.79, 9.878, 15.578], [0.908, 4.703, 13.755], [6.56, 5.065, 13.143], [0.324, 7.986, 19.355], [3.443, 9.416, 16.088], [3.19, 5.222, 13.894], [0.864, 8.111, 12.723], [9.23, 0.849, 15.809]]}, "structure_after_r2SCAN": {"cell_angstrom": [10.5, 10.5, 29.0], "elements": "O Si Si O O Si Si O O Si O O O O O O Si Si O O O O O Si O O O O O Si O O Si Si Si O O O O O Si O Si O O Si O Si O O O O O O Si Si Si O Si O Si O O O O O Si Si Si O O O O O O O Hf O O Hf Hf O Hf O Hf O O Hf O O O Hf O O Hf O Hf O O Hf O O O O Hf O O O Hf Hf O O O Hf O Hf O Hf O O O Hf O Hf O Hf O O O Hf O O Hf O O Hf O Hf O O O Hf O O Gd Be O Gd O Gd Be Gd O O O O O O Gd O Gd O O", "tags": "0111011010010010000011001111000001011000110100110100011000110100110110001221211212112121121222211112112222122112222121112112211212111221221121221111111111111111111", "positions_angstrom": [[3.617, 1.126, 7.568], [1.446, 3.117, 13.057], [7.144, 1.972, 11.327], [8.355, 1.23, 10.509], [2.63, 7.328, 5.742], [6.982, 5.988, 11.858], [1.478, 1.311, 10.938], [6.095, 4.151, 5.979], [9.4, 6.901, 13.9], [1.507, 3.139, 6.364], [9.418, 0.23, 6.196], [1.892, 8.068, 10.231], [2.141, 4.634, 6.126], [0.182, 6.115, 6.188], [6.336, 0.738, 12.013], [10.441, 2.784, 6.032], [6.279, 2.517, 6.169], [1.749, 6.162, 6.518], [7.219, 9.412, 7.047], [8.988, 1.961, 8.118], [3.086, 2.836, 13.112], [6.173, 2.836, 10.344], [2.459, 2.173, 5.468], [8.832, 9.543, 7.148], [3.165, 5.76, 15.266], [4.584, 8.559, 11.217], [9.38, 7.826, 11.198], [3.048, 6.173, 11.812], [9.32, 8.074, 6.752], [2.61, 7.685, 8.837], [4.846, 8.746, 6.509], [6.202, 2.205, 7.768], [6.778, 5.261, 6.969], [9.906, 7.991, 12.744], [9.443, 6.507, 7.124], [0.363, 0.96, 9.859], [7.775, 2.718, 12.672], [1.699, 2.822, 7.959], [9.465, 6.393, 8.755], [7.808, 2.2, 5.717], [2.234, 8.971, 16.154], [5.871, 6.237, 10.731], [3.26, 8.761, 6.285], [0.53, 5.893, 10.831], [5.09, 1.649, 5.452], [9.194, 1.832, 6.494], [2.897, 1.567, 10.051], [1.696, 6.912, 11.416], [9.324, 9.931, 8.647], [8.344, 5.524, 11.072], [3.969, 6.852, 9.151], [2.619, 8.9, 7.763], [6.53, 4.688, 8.469], [0.715, 2.189, 14.136], [4.879, 10.031, 15.145], [3.077, 2.262, 8.596], [6.088, 8.315, 7.415], [6.265, 6.781, 6.924], [9.554, 6.393, 10.378], [0.999, 2.739, 11.562], [3.602, 1.123, 5.938], [5.226, 3.535, 14.829], [8.343, 5.433, 6.625], [1.749, 6.509, 8.125], [9.41, 9.416, 13.381], [2.022, 0.288, 12.008], [5.746, 3.326, 8.846], [9.371, 0.914, 9.305], [5.102, 7.504, 10.132], [5.972, 8.356, 9.047], [3.092, 10.142, 5.435], [4.138, 3.494, 8.696], [10.84, 1.846, 17.523], [0.79, 7.347, 21.077], [0.839, 9.099, 23.032], [7.368, 8.997, 19.507], [2.205, 9.097, 21.557], [9.428, 6.886, 17.816], [7.609, 0.173, 17.589], [7.454, 2.09, 21.576], [8.049, 5.472, 17.388], [6.042, 0.345, 21.087], [8.474, 8.866, 17.735], [4.881, 9.295, 18.8], [10.045, 3.841, 22.668], [9.369, 4.095, 18.375], [8.897, 9.094, 23.097], [0.766, 3.771, 18.783], [4.292, 0.497, 13.924], [8.565, 3.84, 21.289], [10.162, 9.536, 18.565], [7.453, 5.591, 21.575], [3.64, 9.095, 23.092], [8.899, 5.594, 23.097], [2.204, 2.096, 21.554], [4.198, 6.613, 18.434], [5.74, 7.557, 18.983], [5.216, 0.502, 16.39], [1.311, 4.553, 16.992], [7.457, 9.092, 21.571], [2.095, 9.139, 19.513], [6.951, 7.47, 17.329], [6.083, 2.09, 23.048], [6.038, 3.84, 21.089], [2.203, 5.597, 21.557], [3.32, 7.347, 21.273], [7.374, 2.087, 15.258], [8.568, 7.342, 21.284], [10.044, 7.343, 22.667], [5.874, 3.656, 19.029], [6.805, 3.71, 17.24], [6.039, 7.336, 21.089], [8.898, 2.09, 23.101], [10.046, 0.344, 22.666], [6.084, 5.589, 23.048], [3.062, 5.598, 17.224], [0.788, 3.846, 21.076], [6.072, 0.304, 18.906], [6.251, 9.324, 14.622], [4.95, 1.897, 18.493], [0.841, 2.096, 23.033], [0.999, 1.113, 15.756], [7.255, 2.174, 19.462], [4.787, 3.844, 22.67], [6.083, 9.093, 23.038], [4.726, 2.478, 16.462], [1.836, 5.476, 19.311], [3.322, 0.345, 21.271], [7.058, 5.859, 15.408], [4.787, 7.343, 22.67], [6.946, 5.515, 19.25], [8.842, 8.696, 15.764], [1.215, 0.288, 18.936], [3.318, 3.849, 21.273], [0.84, 5.594, 23.034], [7.49, 7.615, 14.677], [0.793, 0.35, 21.075], [4.788, 0.343, 22.668], [1.833, 7.541, 16.81], [1.878, 2.14, 19.477], [8.57, 0.343, 21.281], [7.192, 3.926, 14.509], [3.641, 2.096, 23.084], [3.641, 5.597, 23.089], [8.561, 2.148, 17.151], [3.511, 1.813, 14.17], [2.983, 1.998, 15.642], [7.89, 0.627, 13.791], [4.218, 4.047, 17.67], [0.398, 5.572, 15.17], [9.9, 9.595, 14.969], [4.208, 0.057, 11.687], [2.103, -0.198, 17.135], [9.004, 4.392, 15.703], [7.085, 7.312, 12.79], [1.058, 9.527, 15.124], [1.298, 4.66, 13.459], [6.43, 4.848, 12.861], [0.797, 7.451, 18.872], [3.72, 8.935, 15.494], [3.879, 5.014, 13.393], [1.014, 7.691, 12.709], [9.586, 0.611, 15.443]]}, "run_times": ["melt and quench of 2 cells with the learned potential PET-MAD, 64 runs (163 atoms): 2,070 to 7,181 s each on 4 vCPUs (AMD EPYC, Intel Xeon).", "r²SCAN relaxation in VASP, 127 runs (163 atoms): 736 to 7,932 s each on 16 vCPUs (AMD EPYC, Intel Xeon).", "HSE06 single point in VASP, 4 runs (163 atoms): 1,262 to 3,246 s each on 16 vCPUs (AMD EPYC)."]}